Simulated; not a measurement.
{"formula": "CaV2O6", "space_group": "P-31m", "property": "lattice thermal conductivity", "of": {"temperature_K": 300}, "method": {"name": "harmonic phonons by finite displacements in r²SCAN", "program": "Our DFT code for the forces and phonopy 4.13 for the interpolation, with our own scripts for the force constants and sums", "known_error": "In our tests of r²SCAN, 11 of 136 crystals with a measured structure had an imaginary mode, and in 7 crystals whose lowest mode was at 20i to 73i cm⁻¹, VASP's lay within 9 cm⁻¹ of it."}, "notes": ["The remaining notes are on the crystal's structure and ground state.", "In our tests on thirteen oxides of pentavalent V, the gap in r²SCAN was from 13% narrower than the measured one to 30% wider, and more often wider."], "values": {"conductivity_W_per_m_K": null}, "structure": {"cell": {"a": 4.924, "c": 5.025}, "sites": [["Ca", "1a", 0, 0, 0], ["V", "2d", "1/3", "2/3", 0.5], ["O", "6k", 0.3786, 0, 0.2923]], "relaxed_in": "r²SCAN", "starting_structure": "a calculated one from the Open Quantum Materials Database"}, "ground_state": {"method": "r²SCAN", "program": "our DFT code", "energy_above_hull_meV_per_atom": 88, "magnetic_order": "none"}, "notes_on_the_results": {"notes": ["No conductivity was calculated, since the Boltzmann equation needs every phonon to be real.", "There are imaginary modes at 8 of the 8 wavevectors that were calculated. The lowest calculated mode is 318i cm⁻¹ at Γ. It has 98% of its kinetic energy on V, and moves the atoms mostly along c. V moves furthest. So the crystal would distort at 0 K.", "The remaining notes are on the crystal's structure and ground state.", "The crystal lies 88 meV per atom above another structure of this formula, one from the Materials Project in space group C2/m."]}, "run_times": {"this_property": ["Our DFT code, r²SCAN single point, 9 runs (9 atoms, 288 k-points): 10 to 22 s each on 4 vCPUs (AMD EPYC), summing to 3.0 min.", "Our DFT code, r²SCAN single point, 45 runs: from 8 s (18 atoms, 144 k-points) to 80 s (54 atoms, 48 k-points) on 16 vCPUs (AMD EPYC), summing to 22 min.", "Our DFT code, r²SCAN DFPT permittivity and Born charges with their ground state (9 atoms, 150 k-points, further k-points of its own for the field's response): 6 s on 16 vCPUs (AMD EPYC).", "phonopy, phonon spectrum and thermal properties from given force constants (9 atoms): 3 s on 4 vCPUs (AMD EPYC).", "phonopy, phonon density of states from given force constants (9 atoms): 2 s on 4 vCPUs (AMD EPYC).", "Together these used 6.1 vCPU-hours."]}}